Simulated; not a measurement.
{"formula": "Cr3FeIr12", "space_group": "P4/mmm", "property": "plasma frequency and Fermi velocity", "method": {"name": "r²SCAN", "program": "The DFT code and BoltzTraP2 26.3.1", "known_error": "In our tests on 28 metals, its plasma frequencies missed the measured ones by 13% in the median and were mostly too high, most of all in the magnets Fe and FeSn, at 1.7 and 2.6 times the measured."}, "notes": ["BoltzTraP2 interpolated the bands from 4075 irreducible k-points. The sums over the Fermi surface are at 300 K, without spin–orbit coupling. The plasma frequency is Drude's, unscreened. All electrons are taken to have one mean free path λ, which isn't calculated. Correlations that make electrons heavier are left out.", "These are the figures of the magnetic order that is given, and can change much with that order.", "The remaining notes are on the crystal's structure and ground state.", "r²SCAN puts the magnetic metals Cr, Fe and Co too low in energy beside many of their compounds, so one that has been made can seem unstable, most of all where that element is among its competing phases.", "r²SCAN can give a metal moments that are too large, or that the real one lacks, and can choose the wrong order."], "values": {"plasma_frequency_eV": 5.36, "rms_fermi_velocity_1e5_m_per_s": 4.28, "resistivity_times_mean_free_path_1e-16_ohm_m2": 8.33, "lowest_plasma_frequency_eV": 4.43, "highest_plasma_frequency_eV": 5.77, "resistivity_times_mean_free_path_along_best_axis_1e-16_ohm_m2": 7.2, "resistivity_times_mean_free_path_along_worst_axis_1e-16_ohm_m2": 12.1, "spin_polarisation_of_current_percent": 23}, "structure": {"cell": {"a": 3.807, "c": 15.231}, "sites": [["Cr", "1a", 0, 0, 0], ["Cr", "2g", 0, 0, 0.2495], ["Fe", "1b", 0, 0, 0.5], ["Ir", "1c", 0.5, 0.5, 0], ["Ir", "1d", 0.5, 0.5, 0.5], ["Ir", "2h", 0.5, 0.5, 0.2499], ["Ir", "4i", 0, 0.5, 0.1251], ["Ir", "4i", 0, 0.5, 0.374]], "relaxed_in": "r²SCAN", "starting_structure": "a calculated one from the Alexandria database"}, "ground_state": {"method": "r²SCAN", "program": "dft", "energy_above_hull_meV_per_atom": 13, "magnetic_order": "ferrimagnetic"}, "notes_on_the_results": {"notes": ["The plasma frequency is 5.77 eV in the ab plane and 4.43 along c, with a root mean square of 5.36.", "The resistivity times λ is 7.20 × 10⁻¹⁶ Ω m² in the ab plane and 12.1 along c, with a harmonic mean of 8.33.", "The mean plasma frequency is 4.20 eV for the majority spin and 3.33 eV for the minority spin, which add in squares. In these sums the two spins have 0.49 and 0.34 states per eV and atom, with root-mean-square velocities of 4.38 and 4.13 × 10⁵ m/s. With one relaxation time, the current's spin polarisation is 23%, in favour of the majority spin."]}, "run_times": {"this_property": ["r²SCAN single point with band energies, 28 runs (16 atoms, 972 k-points, spin-polarised): from 50 s (bands at 314 k-points) to 3.9 min (bands at 313 k-points) on 16 vCPUs, summing to 50 min.", "BoltzTraP2, band interpolation and Boltzmann transport, 5 runs (16 atoms): from 6 s (38 bands, 45 irreducible k-points) to 33 s (39 bands, 1,539 irreducible k-points) on 4 vCPUs (AMD EPYC), summing to 74 s.", "BoltzTraP2, band interpolation and Boltzmann transport (16 atoms, 39 bands, 4,075 irreducible k-points): 2.1 min on 32 vCPUs (AMD EPYC).", "Together these used 15 vCPU-hours."]}}